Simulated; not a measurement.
{"subject": "A step of wet etching: the Si–N bond of Si(OSiH₃)(NH₂)₂–NHSiH₃, attacked in water by water, with 3 further water molecules", "context": "The cluster is a free molecule that stands for one site of silicon oxynitride, with no lattice to hold it. The etchant is met in rinses and every aqueous bath. Clusters and etchants are crossed systematically, so this needn't be a workable etch, and one step's rate isn't a film's etch rate.", "cluster_smiles": "N[Si:1](N)(O[SiH3])[NH:2][SiH3]", "etchant_smiles": "[OH2:3]", "numbered_atoms": "1 is the centre, 2 leaves it, and 3 or an atom like it attacks. Protons on N, O, S and halogens are free to move, so the names are of the starting forms.", "total_charge": 0, "method": {"search": "A learned potential (OrbMol-v2), with a correction for the solvent that we fitted to DFT, searched at random for the complexes, intermediates and saddles, with protons passing directly or by way of the other molecules. It kept only paths on which the named etchant breaks the named bond, though a water may bind the centre too, and which leave the cluster's other bonds whole. So an attack by another of the molecules, on another bond or on a capping group may be faster. Most of that search ran on a quicker network that we taught to copy the potential, which then refined the lowest. All structures are closed shells, so no path by way of radicals, or of the solid's own electrons and holes, was searched.", "structures_and_vibrations": "B3LYP-D4 in PySCF, in a C-PCM continuum of water with SMD's radii (but at least 2 Å for metals), then converged the lowest candidates, followed each saddle downhill to both its ends by relaxations in short steps, and gave the vibrations, by differences of its forces. Its basis is def2-SVP on H to F, and def2-TZVP on heavier atoms without the main groups' f functions, with diffuse functions on N, chalcogens and halogens. Every structure, vibration and energy here is from DFT or beyond. ", "energies": "Final energies are single points by PySCF, in the def2-TZVPD basis with density fitting, in SMD's continuum of water at 25 °C, with SMD18's radii for Br and I and at least 2 Å for each metal. Elements past Kr have def2's scalar-relativistic core potentials, and there is no other relativity, no spin–orbit coupling and no counterpoise correction. The second continuum is C-PCM, with 1.2 times the van der Waals radii (1.32 Å for H, and at least 2.4 Å for metals) and no surface tensions. The values in a vacuum are on the same structures. There most ions with two or more negative charges don't bind their last electrons, which only the basis holds in. CCSD(T) is a composite estimate of its basis limit in a vacuum, with ωB97M-V's solvation energy added: Hartree–Fock in quadruple zeta, MP2's correlation extrapolated from triple and quadruple zeta (both by PySCF), and Psi4's DLPNO-CCSD(T) less its local MP2 in triple zeta, with its normal cut-offs, but for a tight one on pairs and looser ones on triples. The bases are jun-cc-pV(n+d)Z for H, B to F and Al to Cl, cc-pwCVnZ for the d block, and aug-cc-pwCVnZ less its highest diffuse shell for the heavier p block, with core potentials from Cu on. The d block's outer cores and the heavier p block's d shells are correlated, and other cores are frozen. On 14 small reactions of ours, the local approximation was 0.014 eV (0.6% of their mean size) from canonical CCSD(T) on average, and at most 0.04 eV (3%), and bound every complex a little too weakly.", "charges_and_bond_orders": "Charges, Wiberg's bond orders (both in intrinsic atomic orbitals) and frontier levels are ωB97M-V's in SMD. Atoms are numbered by their lines in that point's own structure, and angles are in degrees.", "free_energies": "A free energy adds to each method's energy the zero-point and thermal terms of a rigid rotor and harmonic oscillator, with Grimme's free-rotor entropy for soft modes, at 1 mol/L. Each state is the lowest arrangement that was found for it, with no symmetry number or entropy of conformers, so values are for one bond. Changes of conformer and of hydrogen bonds, the moves of protons away from an intermediate's centre or within the reactants' and products' complexes, and a metal's uptake of water are all taken to be fast.", "barriers_and_rates": "The barrier is the largest rise in free energy along the path, from the separate reactants, their complex, or any intermediate that is reached before that rise's top. B3LYP-D4, with estimated thermal terms, judges which minima off the path are so reached. But where such a minimum seemed deep enough to raise the barrier, and its way in lay within about 30 kJ/mol of that top, ωB97M-V at 25 °C settles it for all methods. Every method's barrier is along the path that is lowest by ωB97M-V, which needn't be its own lowest. Rates are Eyring's, with no tunnelling or recrossing. The continuum is that of pure water at 25 °C at every temperature, which is a rough stand-in for a hot or concentrated bath, and its own entropy is counted in the energy. Bringing molecules together costs a gas's entropy here, so a barrier from the separate reactants probably grows too fast with temperature, by roughly 15 kJ/mol in 100 K, and these rates give no reliable activation energy."}, "known_errors": "These calculations missed their check against measurements, in every method. On 31 measured rates of molecules in water, ωB97M-V's barriers are 13 kJ/mol (17%) off on average, which is over a hundredfold in rate. It orders 49 of 53 clearly different pairs of molecules' rates rightly, but its differences are about as far off as the measured ones are large. Against 19 etch rates of Si, Ge and their compounds, each taken as one site's barrier, it's 27 kJ/mol (30%) off, and orders only 16 of 21 clear pairs rightly, so it doesn't predict selectivities. Its 22 activation energies are 30 kJ/mol (51%) too low on average. No molecule tested an oxidation, fluoride's attack on Si, or any bond of Si or Ge but Si–O, and nothing tested HfO₂, ZrO₂, a low-k film or any III–V compound but AlN. For Si–N bonds, ωB97M-V's barriers are 38 kJ/mol (40%) too low on average against six etch rates of silicon nitride, and they wrongly make it faster than silica in dilute HF. In our own tests, three new searches in place of the one, with an earlier and less thorough way of following them up, moved 102 barriers by 4 kJ/mol (6%) on average, 13 of them by over 10, and by at most 26. Converging and vibrating the structures again in a triple-zeta basis on every atom moved 21 smaller cases' barriers by 1.2 kJ/mol (1.4%) on average, and by at most 4. The forces leave out the grid's response. Adding it, on a finer grid, moved 34 structures' free energies by 0.3 kJ/mol on average (0.4% of a typical barrier), and by at most 3.", "separate_reactants": {"about": "The zero of every level is the cluster alone at 1 mol/L, and the etchant together with its waters at 13.8 mol/L, which is pure water's 55.3 shared among such clusters, each in the continuum.", "cluster": {"centre": "Si2", "centre's_charge": 1.8, "centre's_neighbours": [{"atoms": "Si2–N4", "group": "NH(Si), which leaves", "length_ang": 1.722, "bond_order": 0.75, "charge": -1.2, "hydrogen_bonds_accepted": 0}, {"atoms": "Si2–N1", "group": "NH₂", "length_ang": 1.71, "bond_order": 0.82, "charge": -1.06, "hydrogen_bonds_accepted": 0, "angle_from_the_leaving_atom": 120}, {"atoms": "Si2–N3", "group": "NH₂", "length_ang": 1.702, "bond_order": 0.84, "charge": -1.05, "hydrogen_bonds_accepted": 0, "angle_from_the_leaving_atom": 108}, {"atoms": "Si2–O6", "group": "O(Si)", "length_ang": 1.654, "bond_order": 0.67, "charge": -1.02, "hydrogen_bonds_accepted": 0, "angle_from_the_leaving_atom": 101}], "highest_filled_eV": -9.398, "lowest_empty_eV": 0.854}, "etchant_with_its_waters": {"molecules": "4 H₂O", "highest_filled_eV": -11.552}}, "mechanism": "associative: the centre takes a new group, and the bond breaks afterwards", "lowest_path_found": [{"point": "the reactants' complex", "molecules": "Si₃H₁₁N₃O + 4 H₂O", "free_energy_at_25_C_kJ_per_mol": {"ωB97M-V": 15.7, "PBE0-D3(BJ)": 7.7, "r²SCAN-D4": 8.4, "LC-ωPBE-D3(BJ)": 15.2, "ωB97M-V in C-PCM": 18.6}, "energy_without_thermal_terms_by_ωB97M-V_kJ_per_mol": -38.0, "centre": "Si2", "centre's_charge": 1.81, "centre's_neighbours": [{"atoms": "Si2–N6", "group": "NH(Si), which leaves", "length_ang": 1.706, "bond_order": 0.8, "charge": -1.2, "hydrogen_bonds_accepted": 0}, {"atoms": "Si2–N1", "group": "NH₂", "length_ang": 1.727, "bond_order": 0.77, "charge": -1.02, "hydrogen_bonds_accepted": 1, "angle_from_the_leaving_atom": 113}, {"atoms": "Si2–N3", "group": "NH₂", "length_ang": 1.724, "bond_order": 0.78, "charge": -1.02, "hydrogen_bonds_accepted": 1, "angle_from_the_leaving_atom": 111}, {"atoms": "Si2–O4", "group": "O(Si)", "length_ang": 1.649, "bond_order": 0.69, "charge": -1.01, "hydrogen_bonds_accepted": 0, "angle_from_the_leaving_atom": 103}]}, {"point": "saddle 1", "what": "Between the two ends of its descents, Si2–O10 forms.", "unstable_mode_per_cm": "67i", "that_mode_mostly_changes": ["Si2–O10"], "free_energy_at_25_C_kJ_per_mol": {"ωB97M-V": 83.7, "PBE0-D3(BJ)": 74.7, "r²SCAN-D4": 69.4, "LC-ωPBE-D3(BJ)": 79.4, "ωB97M-V in C-PCM": 86.5}, "energy_without_thermal_terms_by_ωB97M-V_kJ_per_mol": 33.4, "centre": "Si2", "centre's_charge": 1.82, "centre's_neighbours": [{"atoms": "Si2–N6", "group": "NH(Si), which leaves", "length_ang": 1.696, "bond_order": 0.8, "charge": -1.2, "hydrogen_bonds_accepted": 0}, {"atoms": "Si2–N1", "group": "NH₂", "length_ang": 1.693, "bond_order": 0.86, "charge": -1.04, "hydrogen_bonds_accepted": 0, "angle_from_the_leaving_atom": 124}, {"atoms": "Si2–N3", "group": "NH₃", "length_ang": 1.831, "bond_order": 0.56, "charge": -0.8, "hydrogen_bonds_accepted": 0, "angle_from_the_leaving_atom": 109}, {"atoms": "Si2–O4", "group": "O(Si)", "length_ang": 1.632, "bond_order": 0.73, "charge": -1.01, "hydrogen_bonds_accepted": 0, "angle_from_the_leaving_atom": 104}, {"atoms": "Si2–O10", "group": "OH", "length_ang": 2.924, "bond_order": 0.07, "charge": -0.95, "hydrogen_bonds_accepted": 2, "angle_from_the_leaving_atom": 73}]}, {"point": "intermediate 1", "what": "an adduct", "molecules": "Si₃H₁₃N₃O₂ + 3 H₂O", "free_energy_at_25_C_kJ_per_mol": {"ωB97M-V": -11.4, "PBE0-D3(BJ)": -12.4, "r²SCAN-D4": -17.5, "LC-ωPBE-D3(BJ)": -14.0, "ωB97M-V in C-PCM": -2.8}, "energy_without_thermal_terms_by_ωB97M-V_kJ_per_mol": -77.3, "centre": "Si2", "centre's_charge": 1.76, "centre's_neighbours": [{"atoms": "Si2–N6", "group": "NH(Si), which leaves", "length_ang": 1.734, "bond_order": 0.76, "charge": -1.18, "hydrogen_bonds_accepted": 0}, {"atoms": "Si2–N1", "group": "NH₂", "length_ang": 1.752, "bond_order": 0.74, "charge": -1.0, "hydrogen_bonds_accepted": 1, "angle_from_the_leaving_atom": 125}, {"atoms": "Si2–N3", "group": "NH₃", "length_ang": 2.084, "bond_order": 0.37, "charge": -0.77, "hydrogen_bonds_accepted": 0, "angle_from_the_leaving_atom": 87}, {"atoms": "Si2–O4", "group": "O(Si)", "length_ang": 1.733, "bond_order": 0.56, "charge": -1.02, "hydrogen_bonds_accepted": 0, "angle_from_the_leaving_atom": 92}, {"atoms": "Si2–O10", "group": "OH", "length_ang": 1.683, "bond_order": 0.67, "charge": -0.89, "hydrogen_bonds_accepted": 1, "angle_from_the_leaving_atom": 118}]}, {"point": "saddle 2", "what": "Between the two ends of its descents, H26 moves from O10 to N6.", "unstable_mode_per_cm": "886i", "that_mode_mostly_changes": ["O10–H26", "N6–H26"], "free_energy_at_25_C_kJ_per_mol": {"ωB97M-V": 38.7, "PBE0-D3(BJ)": 29.3, "r²SCAN-D4": 20.5, "LC-ωPBE-D3(BJ)": 30.3, "ωB97M-V in C-PCM": 46.2}, "energy_without_thermal_terms_by_ωB97M-V_kJ_per_mol": -23.8, "note": "By ωB97M-V, with the thermal terms, it lies under a neighbouring minimum, and so is no barrier from that side.", "centre": "Si2", "centre's_charge": 1.77, "centre's_neighbours": [{"atoms": "Si2–N6", "group": "NH₂(Si), which leaves", "length_ang": 1.912, "bond_order": 0.51, "charge": -1.03, "hydrogen_bonds_accepted": 0}, {"atoms": "Si2–N1", "group": "NH₃", "length_ang": 2.005, "bond_order": 0.41, "charge": -0.75, "hydrogen_bonds_accepted": 0, "angle_from_the_leaving_atom": 179}, {"atoms": "Si2–N3", "group": "NH₂", "length_ang": 1.711, "bond_order": 0.85, "charge": -1.03, "hydrogen_bonds_accepted": 0, "angle_from_the_leaving_atom": 93}, {"atoms": "Si2–O4", "group": "O(Si)", "length_ang": 1.667, "bond_order": 0.64, "charge": -1.02, "hydrogen_bonds_accepted": 0, "angle_from_the_leaving_atom": 91}, {"atoms": "Si2–O11", "group": "OH", "length_ang": 1.674, "bond_order": 0.71, "charge": -0.91, "hydrogen_bonds_accepted": 1, "angle_from_the_leaving_atom": 94}], "other_changing_bonds": [{"atoms": "N6–H26", "length_ang": 1.226, "bond_order": 0.49}, {"atoms": "O10–H26", "length_ang": 1.296, "bond_order": 0.36}]}, {"point": "intermediate 2", "what": "an adduct", "molecules": "Si₃H₁₄N₃O₂⁺ + OH⁻ + 2 H₂O", "free_energy_at_25_C_kJ_per_mol": {"ωB97M-V": 39.2, "PBE0-D3(BJ)": 31.9, "r²SCAN-D4": 23.9, "LC-ωPBE-D3(BJ)": 31.3, "ωB97M-V in C-PCM": 49.7}, "energy_without_thermal_terms_by_ωB97M-V_kJ_per_mol": -30.1, "centre": "Si2", "centre's_charge": 1.77, "centre's_neighbours": [{"atoms": "Si2–N6", "group": "NH₂(Si), which leaves", "length_ang": 1.989, "bond_order": 0.44, "charge": -0.96, "hydrogen_bonds_accepted": 0}, {"atoms": "Si2–N1", "group": "NH₃", "length_ang": 1.979, "bond_order": 0.43, "charge": -0.76, "hydrogen_bonds_accepted": 0, "angle_from_the_leaving_atom": 179}, {"atoms": "Si2–N3", "group": "NH₂", "length_ang": 1.707, "bond_order": 0.85, "charge": -1.03, "hydrogen_bonds_accepted": 0, "angle_from_the_leaving_atom": 90}, {"atoms": "Si2–O4", "group": "O(Si)", "length_ang": 1.665, "bond_order": 0.64, "charge": -1.02, "hydrogen_bonds_accepted": 0, "angle_from_the_leaving_atom": 90}, {"atoms": "Si2–O11", "group": "OH", "length_ang": 1.651, "bond_order": 0.75, "charge": -0.94, "hydrogen_bonds_accepted": 1, "angle_from_the_leaving_atom": 92}]}, {"point": "saddle 3", "what": "Between the two ends of its descents, H29 moves from O11 to O10.", "unstable_mode_per_cm": "509i", "that_mode_mostly_changes": ["O10–H29", "O11–H29"], "free_energy_at_25_C_kJ_per_mol": {"ωB97M-V": 35.4, "PBE0-D3(BJ)": 27.3, "r²SCAN-D4": 18.5, "LC-ωPBE-D3(BJ)": 27.2, "ωB97M-V in C-PCM": 44.2}, "energy_without_thermal_terms_by_ωB97M-V_kJ_per_mol": -25.0, "note": "By ωB97M-V, with the thermal terms, it lies under a neighbouring minimum, and so is no barrier from that side.", "centre": "Si2", "centre's_charge": 1.77, "centre's_neighbours": [{"atoms": "Si2–N6", "group": "NH₂(Si), which leaves", "length_ang": 2.021, "bond_order": 0.41, "charge": -0.95, "hydrogen_bonds_accepted": 0}, {"atoms": "Si2–N1", "group": "NH₃", "length_ang": 1.981, "bond_order": 0.43, "charge": -0.76, "hydrogen_bonds_accepted": 0, "angle_from_the_leaving_atom": 178}, {"atoms": "Si2–N3", "group": "NH₂", "length_ang": 1.709, "bond_order": 0.85, "charge": -1.03, "hydrogen_bonds_accepted": 0, "angle_from_the_leaving_atom": 89}, {"atoms": "Si2–O4", "group": "O(Si)", "length_ang": 1.672, "bond_order": 0.63, "charge": -1.02, "hydrogen_bonds_accepted": 0, "angle_from_the_leaving_atom": 89}, {"atoms": "Si2–O11", "group": "OH", "length_ang": 1.632, "bond_order": 0.8, "charge": -0.99, "hydrogen_bonds_accepted": 1, "angle_from_the_leaving_atom": 92}], "other_changing_bonds": [{"atoms": "O10–H29", "length_ang": 1.295, "bond_order": 0.36}, {"atoms": "O11–H29", "length_ang": 1.14, "bond_order": 0.49}]}, {"point": "intermediate 3", "what": "an adduct", "molecules": "Si₃H₁₃N₃O₂ + 3 H₂O", "free_energy_at_25_C_kJ_per_mol": {"ωB97M-V": 11.3, "PBE0-D3(BJ)": 8.3, "r²SCAN-D4": 2.0, "LC-ωPBE-D3(BJ)": 4.3, "ωB97M-V in C-PCM": 26.6}, "energy_without_thermal_terms_by_ωB97M-V_kJ_per_mol": -46.7, "centre": "Si2", "centre's_charge": 1.75, "centre's_neighbours": [{"atoms": "Si2–N6", "group": "NH₂(Si), which leaves", "length_ang": 2.067, "bond_order": 0.37, "charge": -0.94, "hydrogen_bonds_accepted": 0}, {"atoms": "Si2–N1", "group": "NH₃", "length_ang": 1.99, "bond_order": 0.42, "charge": -0.76, "hydrogen_bonds_accepted": 0, "angle_from_the_leaving_atom": 174}, {"atoms": "Si2–N3", "group": "NH₂", "length_ang": 1.714, "bond_order": 0.83, "charge": -1.03, "hydrogen_bonds_accepted": 0, "angle_from_the_leaving_atom": 88}, {"atoms": "Si2–O4", "group": "O(Si)", "length_ang": 1.677, "bond_order": 0.63, "charge": -1.02, "hydrogen_bonds_accepted": 0, "angle_from_the_leaving_atom": 87}, {"atoms": "Si2–O11", "group": "O", "length_ang": 1.607, "bond_order": 0.88, "charge": -1.04, "hydrogen_bonds_accepted": 3, "angle_from_the_leaving_atom": 92}]}, {"point": "saddle 4", "what": "Between the two ends of its descents, Si2–N6 breaks.", "unstable_mode_per_cm": "131i", "that_mode_mostly_changes": ["Si2–N6"], "free_energy_at_25_C_kJ_per_mol": {"ωB97M-V": 15.7, "PBE0-D3(BJ)": 16.1, "r²SCAN-D4": 8.0, "LC-ωPBE-D3(BJ)": 12.6, "ωB97M-V in C-PCM": 31.2}, "energy_without_thermal_terms_by_ωB97M-V_kJ_per_mol": -36.9, "centre": "Si2", "centre's_charge": 1.78, "centre's_neighbours": [{"atoms": "Si2–N6", "group": "NH₂(Si), which leaves", "length_ang": 2.497, "bond_order": 0.18, "charge": -0.97, "hydrogen_bonds_accepted": 0}, {"atoms": "Si2–N1", "group": "NH₃", "length_ang": 1.917, "bond_order": 0.47, "charge": -0.77, "hydrogen_bonds_accepted": 0, "angle_from_the_leaving_atom": 176}, {"atoms": "Si2–N3", "group": "NH₂", "length_ang": 1.706, "bond_order": 0.84, "charge": -1.04, "hydrogen_bonds_accepted": 0, "angle_from_the_leaving_atom": 83}, {"atoms": "Si2–O4", "group": "O(Si)", "length_ang": 1.648, "bond_order": 0.68, "charge": -1.01, "hydrogen_bonds_accepted": 0, "angle_from_the_leaving_atom": 84}, {"atoms": "Si2–O11", "group": "O", "length_ang": 1.589, "bond_order": 0.94, "charge": -1.03, "hydrogen_bonds_accepted": 3, "angle_from_the_leaving_atom": 85}]}, {"point": "the products' complex", "molecules": "Si₂H₁₀N₂O₃ + SiH₅N + 2 H₂O", "free_energy_at_25_C_kJ_per_mol": {"ωB97M-V": -32.9, "PBE0-D3(BJ)": -33.9, "r²SCAN-D4": -44.9, "LC-ωPBE-D3(BJ)": -37.8, "ωB97M-V in C-PCM": -19.3}, "energy_without_thermal_terms_by_ωB97M-V_kJ_per_mol": -97.4, "centre": "Si2", "centre's_charge": 1.81, "centre's_neighbours": [{"atoms": "Si2–N6", "group": "NH₂(Si), which leaves", "length_ang": 3.57, "bond_order": 0, "charge": -1.04, "hydrogen_bonds_accepted": 1}, {"atoms": "Si2–N1", "group": "NH₃", "length_ang": 2.004, "bond_order": 0.41, "charge": -0.76, "hydrogen_bonds_accepted": 0}, {"atoms": "Si2–N3", "group": "NH₃", "length_ang": 1.983, "bond_order": 0.41, "charge": -0.76, "hydrogen_bonds_accepted": 0}, {"atoms": "Si2–O4", "group": "O(Si)", "length_ang": 1.665, "bond_order": 0.64, "charge": -1.02, "hydrogen_bonds_accepted": 0}, {"atoms": "Si2–O8", "group": "OH", "length_ang": 1.676, "bond_order": 0.71, "charge": -0.92, "hydrogen_bonds_accepted": 0}, {"atoms": "Si2–O10", "group": "O", "length_ang": 1.595, "bond_order": 0.93, "charge": -1.07, "hydrogen_bonds_accepted": 3}]}], "barrier": {"at_25_C_kJ_per_mol": {"ωB97M-V": 83.7, "PBE0-D3(BJ)": 74.7, "r²SCAN-D4": 69.4, "LC-ωPBE-D3(BJ)": 79.4, "ωB97M-V in C-PCM": 86.5}, "range_over_the_methods_kJ_per_mol": 17.1, "that_range_as_percent_of_ωB97M-V's_barrier": 20, "by_ωB97M-V_it_runs": "from the separate reactants to saddle 1", "its_parts_by_ωB97M-V_kJ_per_mol": {"energy_in_a_vacuum": 34.1, "the_continuum": -0.7, "zero_point_energy": 3.1, "thermal_enthalpy": -1.5, "minus_T_times_entropy": 48.7}, "the_same_rise_by_the_structures'_B3LYP-D4_kJ_per_mol": 73.7}, "rates": [{"celsius": 25, "barrier_by_ωB97M-V_kJ_per_mol": 83.7, "log10_of_the_rate_per_second_in_pure_water": {"ωB97M-V": -1.9, "PBE0-D3(BJ)": -0.3, "r²SCAN-D4": 0.6, "LC-ωPBE-D3(BJ)": -1.1, "ωB97M-V in C-PCM": -2.4}}, {"celsius": 80, "barrier_by_ωB97M-V_kJ_per_mol": 93.4, "log10_of_the_rate_per_second_in_pure_water": {"ωB97M-V": -0.9, "PBE0-D3(BJ)": 0.4, "r²SCAN-D4": 1.2, "LC-ωPBE-D3(BJ)": -0.3, "ωB97M-V in C-PCM": -1.4}}, {"celsius": 160, "barrier_by_ωB97M-V_kJ_per_mol": 107.8, "log10_of_the_rate_per_second_in_pure_water": {"ωB97M-V": 0.0, "PBE0-D3(BJ)": 1.0, "r²SCAN-D4": 1.7, "LC-ωPBE-D3(BJ)": 0.5, "ωB97M-V in C-PCM": -0.4}}], "another_path": {"mechanism": "associative: the centre takes a new group, and the bond breaks afterwards", "points": ["the reactants' complex", {"point": "saddle 5", "what": "Between the two ends of its descents, Si2–O10 forms.", "unstable_mode_per_cm": "67i", "that_mode_mostly_changes": ["Si2–O10"], "free_energy_at_25_C_kJ_per_mol": {"ωB97M-V": 54.7, "PBE0-D3(BJ)": 58.3, "r²SCAN-D4": 54.2, "LC-ωPBE-D3(BJ)": 56.6, "ωB97M-V in C-PCM": 59.5}, "energy_without_thermal_terms_by_ωB97M-V_kJ_per_mol": 0.4, "centre": "Si2", "centre's_charge": 1.74, "centre's_neighbours": [{"atoms": "Si2–N6", "group": "NH(Si), which leaves", "length_ang": 1.759, "bond_order": 0.69, "charge": -1.17, "hydrogen_bonds_accepted": 1}, {"atoms": "Si2–N1", "group": "NH₂", "length_ang": 1.728, "bond_order": 0.79, "charge": -1.04, "hydrogen_bonds_accepted": 0, "angle_from_the_leaving_atom": 118}, {"atoms": "Si2–N3", "group": "NH₂", "length_ang": 1.722, "bond_order": 0.8, "charge": -1.04, "hydrogen_bonds_accepted": 0, "angle_from_the_leaving_atom": 117}, {"atoms": "Si2–O4", "group": "O(Si)", "length_ang": 1.7, "bond_order": 0.6, "charge": -1.02, "hydrogen_bonds_accepted": 0, "angle_from_the_leaving_atom": 94}, {"atoms": "Si2–O10", "group": "OH₂", "length_ang": 2.261, "bond_order": 0.22, "charge": -0.75, "hydrogen_bonds_accepted": 0, "angle_from_the_leaving_atom": 85}]}, {"point": "intermediate 4", "what": "an adduct", "molecules": "Si₃H₁₃N₃O₂ + 3 H₂O", "free_energy_at_25_C_kJ_per_mol": {"ωB97M-V": 48.6, "PBE0-D3(BJ)": 50.1, "r²SCAN-D4": 45.5, "LC-ωPBE-D3(BJ)": 49.5, "ωB97M-V in C-PCM": 53.3}, "energy_without_thermal_terms_by_ωB97M-V_kJ_per_mol": -6.2, "centre": "Si2", "centre's_charge": 1.74, "centre's_neighbours": [{"atoms": "Si2–N6", "group": "NH(Si), which leaves", "length_ang": 1.735, "bond_order": 0.74, "charge": -1.18, "hydrogen_bonds_accepted": 0}, {"atoms": "Si2–N1", "group": "NH₂", "length_ang": 1.723, "bond_order": 0.8, "charge": -1.04, "hydrogen_bonds_accepted": 0, "angle_from_the_leaving_atom": 120}, {"atoms": "Si2–N3", "group": "NH₂", "length_ang": 1.763, "bond_order": 0.71, "charge": -1.0, "hydrogen_bonds_accepted": 1, "angle_from_the_leaving_atom": 118}, {"atoms": "Si2–O4", "group": "O(Si)", "length_ang": 1.711, "bond_order": 0.58, "charge": -1.02, "hydrogen_bonds_accepted": 0, "angle_from_the_leaving_atom": 94}, {"atoms": "Si2–O10", "group": "OH₂", "length_ang": 2.147, "bond_order": 0.27, "charge": -0.74, "hydrogen_bonds_accepted": 0, "angle_from_the_leaving_atom": 84}]}, {"point": "saddle 6", "what": "Between the two ends of its descents, H15 moves from O8 to N3.", "unstable_mode_per_cm": "318i", "that_mode_mostly_changes": ["O8–H15", "N3–H15"], "free_energy_at_25_C_kJ_per_mol": {"ωB97M-V": 79.3, "PBE0-D3(BJ)": 71.0, "r²SCAN-D4": 63.2, "LC-ωPBE-D3(BJ)": 73.0, "ωB97M-V in C-PCM": 88.7}, "energy_without_thermal_terms_by_ωB97M-V_kJ_per_mol": 26.7, "note": "By ωB97M-V, with the thermal terms, it lies under a neighbouring minimum, and so is no barrier from that side.", "centre": "Si2", "centre's_charge": 1.76, "centre's_neighbours": [{"atoms": "Si2–N6", "group": "NH(Si), which leaves", "length_ang": 1.726, "bond_order": 0.77, "charge": -1.18, "hydrogen_bonds_accepted": 0}, {"atoms": "Si2–N1", "group": "NH₂", "length_ang": 1.712, "bond_order": 0.84, "charge": -1.03, "hydrogen_bonds_accepted": 0, "angle_from_the_leaving_atom": 128}, {"atoms": "Si2–N3", "group": "NH₃", "length_ang": 1.839, "bond_order": 0.56, "charge": -0.84, "hydrogen_bonds_accepted": 0, "angle_from_the_leaving_atom": 115}, {"atoms": "Si2–O4", "group": "O(Si)", "length_ang": 1.717, "bond_order": 0.57, "charge": -1.02, "hydrogen_bonds_accepted": 0, "angle_from_the_leaving_atom": 93}, {"atoms": "Si2–O10", "group": "OH₂", "length_ang": 1.988, "bond_order": 0.35, "charge": -0.73, "hydrogen_bonds_accepted": 0, "angle_from_the_leaving_atom": 87}], "other_changing_bonds": [{"atoms": "N3–H15", "length_ang": 1.169, "bond_order": 0.57}, {"atoms": "O8–H15", "length_ang": 1.385, "bond_order": 0.3}]}, {"point": "intermediate 5", "what": "an adduct", "molecules": "Si₃H₁₄N₃O₂⁺ + OH⁻ + 2 H₂O", "free_energy_at_25_C_kJ_per_mol": {"ωB97M-V": 84.9, "PBE0-D3(BJ)": 74.3, "r²SCAN-D4": 67.9, "LC-ωPBE-D3(BJ)": 78.0, "ωB97M-V in C-PCM": 94.7}, "energy_without_thermal_terms_by_ωB97M-V_kJ_per_mol": 18.7, "centre": "Si2", "centre's_charge": 1.77, "centre's_neighbours": [{"atoms": "Si2–N6", "group": "NH(Si), which leaves", "length_ang": 1.717, "bond_order": 0.8, "charge": -1.17, "hydrogen_bonds_accepted": 0}, {"atoms": "Si2–N1", "group": "NH₂", "length_ang": 1.724, "bond_order": 0.81, "charge": -1.0, "hydrogen_bonds_accepted": 1, "angle_from_the_leaving_atom": 129}, {"atoms": "Si2–N3", "group": "NH₃", "length_ang": 1.851, "bond_order": 0.56, "charge": -0.81, "hydrogen_bonds_accepted": 0, "angle_from_the_leaving_atom": 114}, {"atoms": "Si2–O4", "group": "O(Si)", "length_ang": 1.698, "bond_order": 0.6, "charge": -1.02, "hydrogen_bonds_accepted": 0, "angle_from_the_leaving_atom": 94}, {"atoms": "Si2–O10", "group": "OH₂", "length_ang": 2.04, "bond_order": 0.33, "charge": -0.72, "hydrogen_bonds_accepted": 0, "angle_from_the_leaving_atom": 87}]}, {"point": "saddle 7", "what": "Between the two ends of its descents, H28 moves from O10 to O11 and H30 moves from O11 to O8.", "unstable_mode_per_cm": "881i", "that_mode_mostly_changes": ["O8–H30", "O11–H30"], "free_energy_at_25_C_kJ_per_mol": {"ωB97M-V": 77.5, "PBE0-D3(BJ)": 67.0, "r²SCAN-D4": 55.9, "LC-ωPBE-D3(BJ)": 70.0, "ωB97M-V in C-PCM": 82.5}, "energy_without_thermal_terms_by_ωB97M-V_kJ_per_mol": 20.1, "note": "By ωB97M-V, with the thermal terms, it lies under a neighbouring minimum, and so is no barrier from that side.", "centre": "Si2", "centre's_charge": 1.76, "centre's_neighbours": [{"atoms": "Si2–N6", "group": "NH(Si), which leaves", "length_ang": 1.724, "bond_order": 0.78, "charge": -1.17, "hydrogen_bonds_accepted": 0}, {"atoms": "Si2–N1", "group": "NH₂", "length_ang": 1.71, "bond_order": 0.85, "charge": -1.03, "hydrogen_bonds_accepted": 0, "angle_from_the_leaving_atom": 132}, {"atoms": "Si2–N3", "group": "NH₃", "length_ang": 1.891, "bond_order": 0.5, "charge": -0.78, "hydrogen_bonds_accepted": 0, "angle_from_the_leaving_atom": 113}, {"atoms": "Si2–O4", "group": "O(Si)", "length_ang": 1.725, "bond_order": 0.56, "charge": -1.02, "hydrogen_bonds_accepted": 0, "angle_from_the_leaving_atom": 91}, {"atoms": "Si2–O10", "group": "OH₂", "length_ang": 1.899, "bond_order": 0.42, "charge": -0.74, "hydrogen_bonds_accepted": 0, "angle_from_the_leaving_atom": 88}], "other_changing_bonds": [{"atoms": "O8–H30", "length_ang": 1.246, "bond_order": 0.41}, {"atoms": "O10–H28", "length_ang": 1.058, "bond_order": 0.6}, {"atoms": "O11–H28", "length_ang": 1.456, "bond_order": 0.24}, {"atoms": "O11–H30", "length_ang": 1.182, "bond_order": 0.46}]}, "intermediate 1", "saddle 2", "intermediate 2", "saddle 3", "intermediate 3", "saddle 4", "the products' complex"], "barrier_at_25_C_kJ_per_mol": {"ωB97M-V": 84.9, "PBE0-D3(BJ)": 74.3, "r²SCAN-D4": 67.9, "LC-ωPBE-D3(BJ)": 78.0, "ωB97M-V in C-PCM": 94.7}}, "other_minima": [{"point": "intermediate 6", "what": "an adduct", "molecules": "Si₃H₁₃N₃O₂ + 3 H₂O", "free_energy_at_25_C_kJ_per_mol": {"ωB97M-V": -8.1, "PBE0-D3(BJ)": -13.1, "r²SCAN-D4": -19.4, "LC-ωPBE-D3(BJ)": -16.2, "ωB97M-V in C-PCM": 10.5}, "energy_without_thermal_terms_by_ωB97M-V_kJ_per_mol": -67.5, "centre": "Si2", "centre's_charge": 1.76, "centre's_neighbours": [{"atoms": "Si2–N6", "group": "NH(Si), which leaves", "length_ang": 1.737, "bond_order": 0.75, "charge": -1.18, "hydrogen_bonds_accepted": 0}, {"atoms": "Si2–N1", "group": "NH₃", "length_ang": 2.031, "bond_order": 0.39, "charge": -0.76, "hydrogen_bonds_accepted": 0, "angle_from_the_leaving_atom": 91}, {"atoms": "Si2–N3", "group": "NH₃", "length_ang": 2.0, "bond_order": 0.41, "charge": -0.76, "hydrogen_bonds_accepted": 0, "angle_from_the_leaving_atom": 90}, {"atoms": "Si2–O4", "group": "O(Si)", "length_ang": 1.673, "bond_order": 0.65, "charge": -1.02, "hydrogen_bonds_accepted": 0, "angle_from_the_leaving_atom": 117}, {"atoms": "Si2–O8", "group": "O", "length_ang": 1.603, "bond_order": 0.9, "charge": -1.03, "hydrogen_bonds_accepted": 3, "angle_from_the_leaving_atom": 125}]}], "ways_into_side_wells": [{"from": "intermediate 1", "to": "intermediate 6", "point": "saddle 8", "what": "Between the two ends of its descents, H24 moves from O9 to N3 and H28 moves from O10 to O9.", "unstable_mode_per_cm": "1061i", "that_mode_mostly_changes": ["N3–H24", "O9–H24"], "free_energy_at_25_C_kJ_per_mol": {"ωB97M-V": 33.8, "PBE0-D3(BJ)": 23.4, "r²SCAN-D4": 15.1, "LC-ωPBE-D3(BJ)": 26.0, "ωB97M-V in C-PCM": 40.0}, "energy_without_thermal_terms_by_ωB97M-V_kJ_per_mol": -24.8, "centre": "Si2", "centre's_charge": 1.78, "centre's_neighbours": [{"atoms": "Si2–N6", "group": "NH(Si), which leaves", "length_ang": 1.734, "bond_order": 0.77, "charge": -1.18, "hydrogen_bonds_accepted": 0}, {"atoms": "Si2–N1", "group": "NH₃", "length_ang": 2.014, "bond_order": 0.41, "charge": -0.76, "hydrogen_bonds_accepted": 0, "angle_from_the_leaving_atom": 89}, {"atoms": "Si2–N3", "group": "NH₂", "length_ang": 1.877, "bond_order": 0.55, "charge": -0.88, "hydrogen_bonds_accepted": 1, "angle_from_the_leaving_atom": 94}, {"atoms": "Si2–O4", "group": "O(Si)", "length_ang": 1.669, "bond_order": 0.66, "charge": -1.02, "hydrogen_bonds_accepted": 0, "angle_from_the_leaving_atom": 121}, {"atoms": "Si2–O10", "group": "OH", "length_ang": 1.68, "bond_order": 0.7, "charge": -0.91, "hydrogen_bonds_accepted": 1, "angle_from_the_leaving_atom": 122}], "other_changing_bonds": [{"atoms": "N3–H24", "length_ang": 1.286, "bond_order": 0.44}, {"atoms": "O9–H24", "length_ang": 1.226, "bond_order": 0.42}, {"atoms": "O9–H28", "length_ang": 1.799, "bond_order": 0.1}]}], "net_reaction": {"about": "That bond's reaction with the neutral reagent, between separate molecules in the continuum with no explicit water, each at 1 mol/L but for water, which is pure. Against eight measured equilibria, ωB97M-V's net reactions are 28 kJ/mol (109%) too favourable for the four in which HF replaces a borate's OH, and 6 (47%) off on average for the rest.", "smiles": "N[Si](N)(N[SiH3])O[SiH3] + O >> N[SiH3] + N[Si](N)(O)O[SiH3]", "free_energy_at_25_C_kJ_per_mol": {"ωB97M-V": -36.8, "PBE0-D3(BJ)": -33.4, "r²SCAN-D4": -39.3, "LC-ωPBE-D3(BJ)": -31.8, "CCSD(T)": -35.8, "ωB97M-V in C-PCM": -39.9}, "energy_without_thermal_terms_by_ωB97M-V_kJ_per_mol": -23.6}, "other_saddles_or_held_points": {"about": "These are the structures' own B3LYP-D4 energies, with no thermal terms, above the reactants' complex. None is on the paths above.", "list": [{"between": ["an adduct", "an adduct"], "is_a_saddle": true, "energy_kJ_per_mol": 4.4, "changing_bonds_ang": ["N–H 1.24", "O–H 1.29"]}, {"between": ["intermediate 1", "an adduct"], "is_a_saddle": true, "energy_kJ_per_mol": 9.8, "changing_bonds_ang": ["N–H 1.28", "O–H 1.24"]}, {"between": ["the products' complex", "an adduct"], "is_a_saddle": true, "energy_kJ_per_mol": 21.8, "changing_bonds_ang": ["Si–N 2.81", "O–H 1.57"]}, {"between": ["an adduct", "an adduct"], "is_a_saddle": true, "energy_kJ_per_mol": 38.3, "changing_bonds_ang": ["Si–O 2.73"]}, {"between": ["intermediate 3", "intermediate 1"], "is_a_saddle": true, "energy_kJ_per_mol": 39.5, "changing_bonds_ang": ["N–H 1.20", "O–H 1.57", "O–H 1.34", "O–H 1.02"]}, {"between": ["intermediate 6", "an adduct"], "is_a_saddle": true, "energy_kJ_per_mol": 43.6, "changing_bonds_ang": ["Si–O 2.48", "O–H 1.03", "O–H 1.04", "O–H 1.53", "O–H 1.50"]}, {"between": ["the reactants' complex", "intermediate 5"], "is_a_saddle": true, "energy_kJ_per_mol": 69.4, "changing_bonds_ang": ["Si–O 2.04", "N–H 1.26", "O–H 1.25"]}]}, "starts_in_the_search": 8958, "series": ["Si–NHSiH₃, with NH₂ or OSiH₃ on the centre, in which what changes is the number of OSiH₃ groups on the centre", "Si(OSiH₃)(NH₂)₂–NHSiH₃ with each etchant"], "structures_ang": {"the separate cluster": ["N -0.035 -0.396 -2.389", "Si -0.227 -0.539 -0.695", "N -1.629 -1.474 -0.460", "N 1.040 -1.217 0.255", "Si 2.023 -0.392 1.412", "O -0.251 1.017 -0.133", "Si -1.161 2.187 0.565", "H -0.049 -1.234 -2.967", "H 0.623 0.284 -2.763", "H -2.465 -1.341 -1.025", "H -1.845 -1.887 0.443", "H 1.264 -2.199 0.098", "H 1.221 0.198 2.516", "H 2.969 -1.380 1.990", "H 2.813 0.718 0.814", "H -0.248 3.176 1.188", "H -2.047 1.609 1.606", "H -1.997 2.869 -0.455"], "the reactants' complex": ["N -0.660 1.499 -0.342", "Si -0.849 -0.197 -0.606", "N -1.484 -0.817 0.872", "O -1.804 -0.523 -1.910", "Si -2.839 0.029 -3.056", "N 0.619 -0.964 -1.017", "Si 0.996 -1.794 -2.486", "O 0.638 1.951 3.546", "O 2.605 -0.658 1.306", "O 0.452 -0.794 2.971", "O 1.769 2.014 1.054", "H -1.370 1.960 0.230", "H -0.495 2.070 -1.172", "H -1.701 -1.815 0.878", "H -2.276 -0.315 1.280", "H -2.629 -0.755 -4.295", "H -4.240 -0.142 -2.597", "H -2.587 1.466 -3.328", "H 1.372 -0.924 -0.324", "H 0.156 -3.003 -2.697", "H 0.819 -0.930 -3.683", "H 2.417 -2.215 -2.409", "H 1.099 2.074 2.676", "H 1.292 2.197 4.217", "H 3.434 -0.938 1.722", "H 1.895 -0.802 1.985", "H -0.235 -0.789 2.254", "H 0.479 0.138 3.287", "H 0.928 1.844 0.553", "H 2.200 1.132 1.093"], "saddle 1": ["N 1.442 1.902 0.442", "Si 0.871 0.457 -0.231", "N -0.820 0.801 -0.842", "O 1.704 0.162 -1.603", "Si 2.622 0.636 -2.879", "N 0.879 -1.027 0.591", "Si 1.399 -2.577 0.027", "O -2.258 -1.340 2.072", "O -2.026 2.647 0.987", "O -0.815 0.759 2.139", "O -2.478 -1.490 -0.608", "H 1.071 2.207 1.339", "H 2.428 2.136 0.344", "H -1.421 -0.058 -0.840", "H -1.321 1.519 -0.270", "H 3.620 1.641 -2.439", "H 3.314 -0.556 -3.419", "H 1.754 1.227 -3.927", "H 0.375 -0.988 1.479", "H 0.669 -3.011 -1.194", "H 2.848 -2.591 -0.300", "H 1.138 -3.556 1.110", "H -1.689 -0.477 2.165", "H -0.803 1.156 -1.806", "H -2.979 2.513 1.093", "H -2.038 -2.303 -0.897", "H -1.571 1.920 1.574", "H -0.386 0.952 2.984", "H -2.434 -1.507 0.388", "H -3.097 -1.153 2.519"], "intermediate 1": ["N -0.730 1.882 -0.314", "Si -0.565 0.171 0.028", "N -1.176 -0.122 -1.943", "O -0.090 0.409 1.678", "Si 1.334 0.445 2.467", "N -1.856 -0.887 0.501", "Si -2.135 -1.405 2.123", "O 1.499 2.695 -1.797", "O 2.065 0.206 -2.778", "O 0.901 -0.534 -0.406", "O 1.168 -3.149 0.402", "H -0.795 2.478 0.510", "H 0.734 2.433 -1.205", "H -0.599 0.393 -2.614", "H -1.113 -1.109 -2.207", "H 2.305 1.374 1.828", "H 1.082 0.926 3.851", "H 1.969 -0.895 2.560", "H 0.803 -3.158 1.299", "H -2.534 -0.319 3.056", "H -0.990 -2.128 2.736", "H -3.273 -2.366 2.064", "H 2.202 2.973 -1.191", "H -2.146 0.164 -2.110", "H 1.907 1.151 -2.527", "H -1.425 2.187 -0.994", "H -2.473 -1.292 -0.199", "H 1.254 -0.396 -1.315", "H 1.593 0.082 -3.616", "H 1.084 -2.208 0.115"], "saddle 2": ["N -1.525 -1.463 1.780", "Si -0.519 -1.155 0.073", "N -1.111 -2.664 -0.474", "O -1.408 0.235 -0.161", "Si -1.826 1.759 0.251", "N 0.459 -0.843 -1.539", "Si -0.349 0.014 -2.857", "O 0.881 1.241 2.815", "O 2.358 2.585 0.840", "O 2.447 0.370 -0.601", "O 0.827 -0.971 1.051", "H -1.382 -0.697 2.445", "H -2.536 -1.541 1.636", "H -1.728 -3.273 0.055", "H -0.910 -3.039 -1.395", "H -0.668 2.677 0.138", "H -2.895 2.210 -0.674", "H -2.343 1.798 1.643", "H 0.862 -1.721 -1.884", "H 0.431 -0.223 -4.098", "H -0.353 1.464 -2.565", "H -1.733 -0.469 -3.068", "H 0.793 0.401 2.318", "H -1.226 -2.316 2.262", "H 3.258 2.813 1.116", "H 1.454 -0.217 -1.192", "H 2.458 1.766 0.265", "H 3.280 0.029 -0.957", "H 1.604 -0.570 0.579", "H 1.402 1.801 2.196"], "intermediate 2": ["N -1.490 -1.455 1.782", "Si -0.536 -1.147 0.076", "N -1.079 -2.669 -0.473", "O -1.464 0.205 -0.207", "Si -1.749 1.773 0.175", "N 0.408 -0.845 -1.649", "Si -0.514 -0.062 -2.968", "O 0.874 1.174 2.868", "O 2.447 2.617 1.052", "O 2.468 0.490 -0.443", "O 0.841 -0.871 0.945", "H -1.364 -0.673 2.431", "H -2.500 -1.573 1.659", "H -1.682 -3.285 0.065", "H -0.861 -3.063 -1.382", "H -0.520 2.587 0.018", "H -2.796 2.284 -0.741", "H -2.231 1.882 1.575", "H 0.822 -1.728 -1.971", "H 0.223 -0.293 -4.233", "H -0.578 1.386 -2.689", "H -1.858 -0.665 -3.057", "H 0.801 0.379 2.298", "H -1.151 -2.288 2.275", "H 3.347 2.786 1.368", "H 1.251 -0.253 -1.390", "H 2.524 1.797 0.447", "H 3.342 0.101 -0.588", "H 1.595 -0.367 0.436", "H 1.430 1.775 2.321"], "saddle 3": ["N -1.982 -0.986 1.785", "Si -0.721 -0.683 0.287", "N -0.552 -2.376 0.122", "O -1.923 0.098 -0.575", "Si -2.647 1.566 -0.678", "N 0.521 -0.425 -1.286", "Si -0.205 -0.429 -2.923", "O 2.390 -0.757 2.538", "O 3.940 1.240 1.253", "O 1.682 1.776 0.030", "O 0.180 0.292 1.235", "H -2.309 -0.097 2.174", "H -2.817 -1.516 1.517", "H -1.031 -3.051 0.709", "H 0.049 -2.832 -0.556", "H -1.646 2.631 -0.935", "H -3.620 1.523 -1.794", "H -3.361 1.877 0.587", "H 1.286 -1.108 -1.223", "H 0.882 -0.638 -3.908", "H -0.833 0.888 -3.148", "H -1.183 -1.529 -3.018", "H 1.541 -0.468 2.127", "H -1.545 -1.491 2.563", "H 4.552 0.911 0.579", "H 0.987 0.490 -1.093", "H 3.107 1.508 0.747", "H 1.348 2.684 0.020", "H 0.870 1.034 0.713", "H 3.040 -0.131 2.150"], "intermediate 3": ["N 0.667 -0.152 -2.412", "Si -0.098 -0.509 -0.610", "N -0.623 -2.042 -1.168", "O -1.143 0.787 -0.810", "Si -1.167 2.418 -0.665", "N -1.078 -0.897 1.168", "Si -2.840 -0.585 1.209", "O 0.990 0.986 2.499", "O 2.444 -2.171 1.461", "O 3.017 1.547 -0.811", "O 1.280 -0.181 0.150", "H 1.137 0.758 -2.435", "H 1.380 -0.841 -2.670", "H -1.071 -2.742 -0.586", "H -0.389 -2.414 -2.083", "H -0.197 3.039 -1.604", "H -2.533 2.892 -0.989", "H -0.819 2.834 0.717", "H -0.603 -0.291 1.854", "H -3.423 -1.325 2.354", "H -3.448 -1.060 -0.049", "H -3.038 0.864 1.403", "H 1.154 0.600 1.586", "H -0.030 -0.146 -3.163", "H 2.000 -1.420 0.967", "H -0.852 -1.851 1.472", "H 2.445 -1.887 2.386", "H 3.808 1.046 -1.056", "H 2.376 0.862 -0.448", "H 0.656 1.880 2.332"], "saddle 4": ["N -0.185 0.602 -2.631", "Si -0.333 -0.101 -0.854", "N -1.230 -1.474 -1.325", "O -1.234 1.166 -0.309", "Si -1.293 2.487 0.657", "N -0.718 -1.008 1.440", "Si -2.363 -1.237 2.000", "O 3.151 0.653 -2.077", "O 2.259 -2.392 0.431", "O 2.017 1.091 1.772", "O 1.203 -0.111 -0.449", "H 0.370 0.002 -3.250", "H 0.285 1.514 -2.617", "H -1.372 -2.273 -0.718", "H -1.284 -1.744 -2.304", "H -0.191 3.425 0.327", "H -2.595 3.160 0.435", "H -1.183 2.099 2.085", "H 2.589 -2.186 1.317", "H -3.143 -0.015 1.704", "H -2.922 -2.395 1.265", "H -2.453 -1.507 3.459", "H 2.422 0.354 -1.459", "H 1.707 0.669 0.920", "H 1.857 -1.535 0.106", "H -1.091 0.750 -3.090", "H 2.136 2.027 1.557", "H -0.152 -1.860 1.438", "H 3.931 0.151 -1.801", "H -0.186 -0.314 1.970"], "the products' complex": ["N 1.149 -0.342 1.586", "Si -0.259 0.905 0.893", "N -1.517 2.289 0.232", "O 0.673 1.135 -0.468", "Si 1.889 1.992 -1.142", "N 0.286 -2.270 -0.644", "Si 0.986 -1.772 -2.140", "O 0.007 1.949 2.177", "O -1.488 -2.266 2.526", "O -1.367 -0.243 0.863", "O -2.958 -0.437 -1.227", "H 1.197 -1.145 0.940", "H 2.090 0.056 1.653", "H -1.093 3.214 0.110", "H -1.912 2.016 -0.671", "H 1.872 1.778 -2.607", "H 1.716 3.441 -0.860", "H 3.201 1.559 -0.598", "H -2.361 -0.558 -1.980", "H 1.329 -2.992 -2.916", "H 2.243 -1.001 -1.945", "H 0.071 -0.921 -2.946", "H 0.619 1.669 2.870", "H -2.307 2.409 0.872", "H -0.448 -1.698 -0.212", "H 0.920 -0.728 2.506", "H 0.095 -3.262 -0.511", "H -1.421 -1.492 1.882", "H -0.863 -2.922 2.186", "H -2.348 -0.363 -0.430"], "saddle 5": ["N 0.402 -2.178 -0.309", "Si 0.044 -0.512 -0.593", "N -1.290 -0.074 -1.590", "O 1.302 -0.143 -1.676", "Si 2.146 -0.740 -2.932", "N 0.559 0.668 0.604", "Si 2.170 1.316 0.599", "O -0.513 -1.581 3.281", "O -3.163 1.311 1.234", "O -1.637 -0.932 0.858", "O -1.148 2.928 0.293", "H -0.085 -2.707 0.409", "H 1.377 -2.467 -0.361", "H -1.123 0.006 -2.590", "H -2.228 -0.411 -1.402", "H 3.083 0.304 -3.415", "H 2.934 -1.937 -2.535", "H 1.247 -1.129 -4.052", "H 0.169 0.555 1.540", "H 2.370 2.304 -0.488", "H 2.348 2.025 1.896", "H 3.248 0.297 0.501", "H -0.881 -2.371 3.708", "H 0.414 -1.810 3.105", "H -3.926 1.323 0.636", "H -2.531 1.976 0.861", "H -2.220 -0.146 1.009", "H -1.293 -1.185 1.748", "H -0.516 2.163 0.302", "H -1.261 3.145 -0.645"], "intermediate 4": ["N -0.818 1.666 0.726", "Si -0.519 0.190 -0.112", "N 1.152 -0.238 -0.477", "O -0.931 0.747 -1.677", "Si -0.496 1.710 -2.908", "N -1.707 -1.074 -0.118", "Si -2.718 -1.452 -1.458", "O 2.735 1.816 0.444", "O 1.994 0.889 2.907", "O -0.067 -0.526 1.860", "O 0.662 -3.152 1.777", "H -0.893 2.529 0.196", "H -0.518 1.838 1.679", "H 1.324 -0.433 -1.463", "H 2.184 1.086 0.020", "H -0.362 3.126 -2.468", "H -1.532 1.641 -3.969", "H 0.806 1.288 -3.493", "H 0.262 -3.700 2.470", "H -3.660 -0.367 -1.844", "H -1.972 -1.838 -2.685", "H -3.545 -2.625 -1.057", "H 3.652 1.613 0.208", "H 1.567 -0.993 0.067", "H 1.698 1.622 3.466", "H -1.841 -1.635 0.719", "H 2.336 1.312 2.078", "H 0.194 -1.481 1.875", "H 0.679 -0.030 2.293", "H 0.331 -3.530 0.947"], "saddle 6": ["N -0.527 1.725 0.843", "Si -0.481 0.242 -0.012", "N 1.172 -0.251 -0.648", "O -0.978 0.880 -1.527", "Si -0.886 2.095 -2.599", "N -1.671 -1.009 -0.056", "Si -2.784 -1.246 -1.354", "O 2.996 1.299 0.240", "O 2.330 0.560 2.596", "O 0.134 -0.539 1.709", "O 0.559 -3.188 1.601", "H -0.438 1.798 1.850", "H -0.947 2.553 0.434", "H 1.195 -0.251 -1.671", "H 2.023 0.461 -0.280", "H -1.203 3.404 -1.964", "H -1.859 1.852 -3.694", "H 0.477 2.189 -3.189", "H 0.992 -3.548 2.392", "H -3.720 -0.113 -1.575", "H -2.134 -1.551 -2.654", "H -3.610 -2.430 -0.984", "H 3.863 0.955 -0.018", "H 1.450 -1.190 -0.351", "H 2.672 0.906 1.683", "H -1.768 -1.638 0.737", "H 2.168 1.348 3.136", "H 0.290 -1.522 1.708", "H 0.962 -0.113 2.112", "H -0.277 -3.679 1.535"], "intermediate 5": ["N -0.633 1.132 1.000", "Si -0.624 -0.346 0.112", "N 1.036 -0.870 -0.515", "O -1.103 0.305 -1.381", "Si -1.078 1.534 -2.448", "N -1.803 -1.594 0.092", "Si -2.949 -1.831 -1.185", "O 3.079 0.445 0.526", "O 2.204 -0.190 2.810", "O 0.033 -1.159 1.864", "O 1.704 2.688 0.169", "H -0.612 1.117 2.017", "H -1.288 1.843 0.681", "H 1.087 -0.778 -1.534", "H 1.896 -0.321 -0.106", "H -1.413 2.823 -1.786", "H -2.081 1.266 -3.508", "H 0.263 1.661 -3.076", "H 2.352 1.932 0.241", "H -3.874 -0.685 -1.381", "H -2.315 -2.132 -2.493", "H -3.770 -3.009 -0.794", "H 3.957 0.143 0.256", "H 1.224 -1.857 -0.308", "H 2.650 0.096 1.912", "H -1.899 -2.213 0.894", "H 2.055 0.628 3.309", "H 0.146 -2.123 1.879", "H 0.884 -0.763 2.288", "H 0.872 2.256 0.465"], "saddle 7": ["N -0.473 2.130 0.664", "Si -0.549 0.546 0.025", "N 1.081 -0.080 -0.701", "O -1.045 1.029 -1.555", "Si -0.964 2.092 -2.778", "N -1.769 -0.671 0.080", "Si -2.891 -0.993 -1.194", "O 2.717 -1.617 1.027", "O 2.551 0.652 2.335", "O 0.048 -0.064 1.721", "O 0.651 -2.487 1.927", "H -0.325 2.334 1.647", "H -0.810 2.937 0.149", "H 0.893 -0.616 -1.555", "H 1.659 0.715 -0.998", "H -1.959 1.721 -3.815", "H 0.389 2.093 -3.399", "H -1.255 3.476 -2.313", "H 0.200 -3.021 1.256", "H -3.793 0.143 -1.518", "H -2.252 -1.440 -2.458", "H -3.751 -2.111 -0.715", "H 3.423 -2.248 0.831", "H 1.696 -0.676 -0.096", "H 2.793 0.563 3.269", "H -1.873 -1.234 0.921", "H 2.798 -0.223 1.905", "H 0.202 -1.107 1.817", "H 0.907 0.334 2.043", "H 1.699 -2.176 1.477"], "intermediate 6": ["N -1.505 0.895 0.146", "Si 0.334 0.037 0.231", "N 2.187 -0.697 0.402", "O 0.873 1.440 0.964", "Si 0.972 2.088 2.465", "N -0.260 -1.215 1.280", "Si -1.841 -1.717 1.768", "O 0.374 -0.054 -1.369", "O -1.635 -1.378 -2.515", "O -0.136 2.139 -2.765", "O 2.322 -0.980 -2.871", "H -1.928 1.186 1.033", "H -1.391 1.750 -0.406", "H 2.278 -1.629 -0.014", "H 2.840 -0.092 -0.104", "H -0.374 2.178 3.086", "H 1.842 1.259 3.339", "H 1.550 3.447 2.347", "H 0.050 1.303 -2.243", "H -2.729 -1.980 0.602", "H -2.530 -0.692 2.597", "H -1.698 -2.961 2.560", "H 1.576 -0.625 -2.296", "H 2.537 -0.763 1.363", "H -0.884 -0.889 -2.067", "H -2.202 0.339 -0.359", "H 0.452 -1.861 1.618", "H -0.965 1.958 -3.231", "H -2.170 -1.723 -1.785", "H 2.061 -0.762 -3.777"], "saddle 8": ["N 2.416 -1.445 0.382", "Si 0.611 -0.555 0.313", "N -1.023 0.358 0.168", "O 1.175 0.380 1.575", "Si 0.831 0.879 3.093", "N -0.131 -2.096 0.598", "Si -1.769 -2.639 0.457", "O 1.435 2.801 -1.396", "O -1.393 0.438 -2.290", "O 1.082 -0.059 -1.221", "O -0.962 2.981 -2.869", "H 2.613 -1.885 1.286", "H 3.151 -0.748 0.235", "H -1.759 0.093 0.828", "H -0.876 1.358 0.330", "H 1.824 1.908 3.482", "H -0.533 1.465 3.167", "H 0.907 -0.260 4.044", "H -1.651 3.510 -2.442", "H -1.789 -4.086 0.785", "H -2.677 -1.921 1.391", "H -2.325 -2.450 -0.909", "H 1.460 1.831 -1.276", "H -1.378 0.340 -1.068", "H 0.505 -2.873 0.773", "H 2.543 -2.161 -0.340", "H -1.225 2.027 -2.707", "H 0.309 0.101 -1.817", "H -1.972 -0.235 -2.674", "H 0.600 2.945 -1.898"]}, "run_times": ["search by a learned potential (OrbMol-v2) plus a model of solvation (30 atoms): 1,031 s on 32 vCPUs (AMD EPYC).", "convergence of saddles, with the descents to their ends, by B3LYP-D4 in C-PCM water, in PySCF, 15 runs (30 atoms): 350 to 1,503 s each on 8 vCPUs (AMD EPYC, Intel Xeon).", "relaxation of the lowest candidates by B3LYP-D4 in C-PCM water, in PySCF, 10 runs (18 to 30 atoms): 58 to 1,109 s each on 8 vCPUs (AMD EPYC, Intel Xeon).", "vibrations by B3LYP-D4 in C-PCM water, in PySCF, 16 runs (30 atoms): 526 to 1,052 s each on 32 vCPUs (AMD EPYC, Intel Xeon).", "def2-TZVPD single points in PySCF, in four functionals in SMD water, and in ωB97M-V also in C-PCM and a vacuum, 25 runs (3 to 30 atoms): 18 to 1,372 s each on 4 vCPUs (AMD EPYC, Intel Xeon).", "search by a learned potential (OrbMol-v2) plus a model of solvation, 4 runs (12 to 18 atoms): 141 to 287 s each on 16 vCPUs (AMD EPYC).", "vibrations by B3LYP-D4 in C-PCM water, in PySCF, 2 runs (14 to 18 atoms): 98 to 297 s each on 16 vCPUs (AMD EPYC, Intel Xeon).", "relaxation of the lowest candidates by B3LYP-D4 in C-PCM water, in PySCF, 4 runs (3 to 14 atoms): 17 to 174 s each on 4 vCPUs (AMD EPYC).", "vibrations by B3LYP-D4 in C-PCM water, in PySCF, 3 runs (3 to 12 atoms): 7 to 235 s each on 4 vCPUs (AMD EPYC, Intel Xeon).", "search by a learned potential (OrbMol-v2) plus a model of solvation, 2 runs (3 to 7 atoms): 10 to 22 s each on 4 vCPUs (AMD EPYC)."]}